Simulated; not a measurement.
{"formula": "TbNi4Si", "space_group": "Cmmm", "property": "Raman spectrum", "method": {"name": "harmonic modes at Γ, from force constants by perturbation theory in r²SCAN", "program": "Our DFT code, with our own scripts for the modes and their symmetries", "known_error": "In our tests on 8 metals, half of 23 measured Raman lines were met within 2.1%, but three were 13 to 15% off."}, "notes": ["The lines' areas aren't calculated.", "The k-points can move a metal's low modes far: in our tests a denser mesh raised one by half in one metal, and made a large imaginary one real in another.", "Our tests of these vibrations against measurement had no crystal with a partly filled 4f shell in the core.", "The remaining notes are on the crystal's structure and ground state.", "Tb is calculated as trivalent, with its 4f electrons held in the core, so their moment and levels are left out. Its PAW file is pslibrary's, regenerated with an added f projector that was set by agreement with VASP."], "caution": "Some of these results are doubtful; see the notes after them.", "values": {"lines_allowed_by_symmetry": 3, "strongest_line_cm-1": null, "strongest_line_percent_of_area": null, "strongest_line_efficiency_1e-9_per_cm_per_sr": null, "total_efficiency_1e-9_per_cm_per_sr": null, "lines": [{"frequency_cm-1": 154, "symmetry": "B1g", "kinetic_energy_and_motion": "Ni 100%"}, {"frequency_cm-1": 210, "symmetry": "Ag", "kinetic_energy_and_motion": "Ni 100%"}, {"frequency_cm-1": 245, "symmetry": "B3g", "kinetic_energy_and_motion": "Ni 100%"}], "optical_modes_by_where_symmetry_allows_them": {"Raman": "Ag + B1g + B3g", "infrared": "3B1u + 4B2u + 4B3u", "neither Raman nor infrared": "Au"}}, "structure": {"cell": {"a": 5.024, "b": 8.106, "c": 3.917}, "sites": [["Tb", "2a", 0, 0, 0], ["Ni", "4f", 0.25, 0.25, 0.5], ["Ni", "4i", 0, 0.3412, 0], ["Si", "2c", 0.5, 0, 0.5]], "relaxed_in": "r²SCAN", "starting_structure": "a calculated one from the Materials Project"}, "ground_state": {"method": "r²SCAN", "program": "our DFT code", "energy_above_hull_meV_per_atom": 0, "magnetic_order_without_4f_moments": "none"}, "notes_on_the_results": {"notes": ["In r²SCAN the crystal has no gap, so any laser would be in resonance.", "A separate calculation of its harmonic spectrum, by frozen waves, found no imaginary mode at its own wavevectors."]}, "run_times": {"this_property": ["Our DFT code, r²SCAN DFPT Γ-point phonons with their ground state (6 atoms, 1,080 k-points): 16 min on 16 vCPUs (Intel Xeon)."]}}